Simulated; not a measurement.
{"fragment": "I", "formula": "I", "covered_by": "(Cp)*, 3 in the cell, or 1.9 a nm²", "abbreviations": {"Cp": "cyclopentadienyl, C5H5"}, "face": "Ru(0001)", "about": "Part of a network of reactions for the thermal atomic layer deposition of Ru on itself. The slab was cut from the crystal at rev-vdW-DF2's lattice (a = 2.711, c = 4.276 Å), and is 6.4 Å thick, with its lowest 50% of atoms held. In rev-vdW-DF2's tests of this slab with Cl, CO and an adatom, a finer k-mesh than the energies' moved an energy of adsorption by up to 0.01 eV (0.5%), a wider cell (where the site was the same) by 0.01 eV (0.6%), and more held layers by 0.07 eV (3.3%), where the percentages are of those energies' mean size.", "method": "Plane-wave PAW DFT in our DFT code. rev-vdW-DF2 made the structures and vibrations, from starts that learned potentials proposed, and r²SCAN+rVV10, optB88-vdW and RPBE are single points on those structures. optB88-vdW is close kin to rev-vdW-DF2, so their agreement shows little. RPBE has no dispersion, so it binds large fragments too weakly, to the slab and to each other. A star marks what is adsorbed. Energies are electronic, with no zero-point energy unless they say so. PET-MAD ran with D3 dispersion. The slab is Ru100, with its lowest 50 atoms held, in a cell of 1.59 nm² by 22.5 Å, with a dipole correction. Its k-mesh is 2×2 shifted for structures and 3×3 shifted for energies, which are extrapolated from a Gaussian smearing of 0.2 eV. Each energy had a search for lower electronic states. rev-vdW-DF2's also tested for a magnet, and the other methods have spin only where it found one. In a bond or a structure the slab's atoms are marked (s) and the layer's (l), and z is from the slab's highest atom under the layer alone. Atoms count as bonded within 1.22 times the sum of their covalent radii plus 0.1 Å, and hollows of different stacking aren't told apart. Wavenumbers are with the slab held still, so by the reduced mass the stretch of a bond to one of its atoms is too low, by up to about half where that atom is much the lighter. The layer is held still too, so the stretch of a heavy atom's bond to one of its light atoms can be several times too low. The layer's copies are spectators, and whatever the equation names is added to them. Every structure has that same count, which stay whole on the slab but are arranged anew, and its energy is taken against the layer alone, as its own search arranged it, which needn't be the lowest way. What is added can squeeze the spectators into the rest of a small cell, which can cost more than on a wide face at this coverage. Only a metal atom that is added, bare or in a complex, may bond to spectators, and not if one of its ligands is their like. Any other bond to one counts as another species, and so as another step. Whether such a layer would form, or last at a process's temperature, isn't tested here.", "the_layer_alone_in_rev-vdW-DF2": {"copies_by_their_bonds": {"C to 1 Ru (×5)": 3}}, "known_errors": ["Against 9 binding energies of H, O and small molecules on Ru, Rh and Ir, derived from measurements, the mean absolute error was 0.33 eV (29% of the mean size) in rev-vdW-DF2, 0.49 (43%) in r²SCAN+rVV10, 0.33 (29%) in optB88-vdW and 0.29 (25%) in RPBE. In rev-vdW-DF2, all of them were too strong. RPBE's error is mostly that of NH₃ and two alkanes, which it binds too weakly or not at all. In rev-vdW-DF2, 7 differences between them of over 0.2 eV (0.61 on average) were 25% off, and 100% had the right sign. So rev-vdW-DF2 missed our pass mark (0.2 eV and 25%, with differences under 50% off and 85% right in sign). Trends between faces are barely tested. No measured case had a halogen, a precursor or a large ligand, or was on Mo or a compound.", "That check is of clean faces. Among spectators only two values were checked, water's binding among O on Ru and CO's barrier to burning among O on Rh (with 0.44 of a layer, against the measured 0.5), and the mean absolute error was 0.18 eV (20% of the mean size) in rev-vdW-DF2, 0.33 (37%) in r²SCAN+rVV10, 0.18 (21%) in optB88-vdW and 0.27 (30%) in RPBE. These are too few for a pass.", "A lower arrangement may exist. A fragment that is no step's reactant has seldom had such a start.", "Of 161 random states and tops on covered faces, a search twice as long from another seed found one lower by over 0.1 eV for 29 (18%), by 1.12 eV at most, and only a higher one for 25. It found one for 1 of the 2 that had none.", "In 14 random cases with no spin in the narrower cells, VASP's r²SCAN+rVV10 gave the saddles' heights over their two ends within 0.008 eV of this program's on average (1.0% of their mean size), and 0.04 eV at worst."], "search": "The learned potential PET-MAD relaxed 73 starts, and then 32 changes to the lowest. Some were set aside, as it bonded to a spectator (1 start). Another learned potential relaxed the lowest again. DFT relaxed 4 of the proposed structures.", "reaction": "I(g) → I*", "its_energy_eV": {"covered": {"rev-vdW-DF2": -3.54, "r²SCAN+rVV10": -3.74, "optB88-vdW": -3.47, "RPBE": -2.78, "range": "0.96 eV, 28% of their mean size (0.27 eV without RPBE)", "signs": "agree"}, "clean": {"rev-vdW-DF2": -3.7, "r²SCAN+rVV10": -3.9, "optB88-vdW": -3.61, "RPBE": -2.98}}, "rise_from_the_clean_face_eV": {"rev-vdW-DF2": 0.16, "r²SCAN+rVV10": 0.16, "optB88-vdW": 0.14, "RPBE": 0.2, "range": "0.06 eV, 36% of their mean size (0.02 eV without RPBE)", "signs": "agree"}, "in_rev-vdW-DF2": {"bonded": "I to 3 Ru", "bonded_on_the_clean_face": "I to 3 Ru", "bonds_to_the_slab_Å": {"I1–Ru(s)": [2.75, 2.75, 2.76]}, "bader_charge_e": -0.23, "work_function_eV": {"the_layer_alone": 3.97, "with_it": 3.88}, "wavenumbers_cm-1": "62 63 122", "to_the_nearest_spectators_Å": ["I1–H(l) 3.35", "I1–H(l) 3.65", "I1–H(l) 4.87"], "structure_Å": "I1 0.00 0.00 2.17; Ru(s) -1.38 0.75 -0.09; Ru(s) 0.00 -1.60 -0.08; Ru(s) 1.34 0.80 -0.09; H(l) -1.07 3.16 2.36; H(l) 3.49 -1.06 2.32; H(l) 1.04 4.74 2.55"}, "notes": ["Some of the clean face's values are from a cell of another width."], "run_times": ["a search for a fragment's layers with the learned potential PET-MAD (180 atoms): 3,117 s on 16 vCPUs (AMD EPYC).", "anneals by molecular dynamics, and relaxations with a learned potential, and not DFT (130 atoms): 112 s on one shared H100.", "relaxations with a learned potential, and not DFT, 2 runs (130 to 131 atoms): 1 s each on one shared H100.", "rev-vdW-DF2 relaxation of a slab in our DFT code, 8 runs (130 to 131 atoms): 304 to 667 s each on 16 vCPUs (AMD EPYC, Intel Xeon).", "rev-vdW-DF2 single point on a slab in our DFT code, with a search for lower electronic states, 4 runs (130 to 131 atoms): 76 to 1,208 s each on 16 vCPUs (AMD EPYC, Intel Xeon).", "a search for a fragment's poses with the learned potential PET-MAD (101 atoms): 86 s on 16 vCPUs (Intel Xeon).", "a search for a fragment's poses among spectators with the learned potential PET-MAD (131 atoms): 334 s on 16 vCPUs (AMD EPYC).", "r²SCAN+rVV10 single point on a slab in our DFT code, with a search for lower electronic states, 2 runs (130 to 131 atoms): 299 to 433 s each on 16 vCPUs (AMD EPYC).", "optB88-vdW single point on a slab in our DFT code, with a search for lower electronic states, 2 runs (130 to 131 atoms): 95 to 132 s each on 16 vCPUs (AMD EPYC).", "RPBE single point on a slab in our DFT code, with a search for lower electronic states, 2 runs (130 to 131 atoms): 126 to 186 s each on 16 vCPUs (AMD EPYC, Intel Xeon).", "rev-vdW-DF2 force constants of an adsorbate by finite differences in our DFT code (131 atoms): 224 s on 16 vCPUs (AMD EPYC)."]}